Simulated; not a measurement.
{"material": "amorphous Ti₆₉Ir₂₅Zr₆", "family": "amorphous metals", "design": {"base": "Ti", "second": "Ir", "second_percent": 25, "third": "Zr", "third_percent": 6, "fourth": null, "fourth_percent": 0}, "nominal_atomic_percent": {"Ir": 25.0, "Ti": 69.0, "Zr": 6.0}, "method": "One cell of this glass, which learned potentials quenched from the melt and DFT then relaxed. One cell's values scatter about the glass's. So fast a quench leaves more disorder than a real glass has, and the composition may really crystallise or unmix. VASP then calculated the cells in r²SCAN at one k-point, without spin. A cell counts as relaxed if no force is over 0.15 eV/Å. For the moduli, our DFT code relaxed the atoms of this cell further, to a tolerance of 0.01 eV/Å, in r²SCAN at one k-point, at VASP's volume and with spin treated as in VASP. No atom moved by more than 0.06 Å. Our DFT code then relaxed the atoms again under each of six strains, at ±1%. A cell gives no moduli if an atom then moves by over 0.15 Å. One k-point is coarse for a metal, so a finer mesh could move the moduli either way. The moduli are Voigt's averages, an upper bound. Neighbours are counted within the mean of their solid-angle shells, and their means are over the atoms. The mean bond length averages each kind of bond's median. The formation energy is from the elements' crystals and molecules, whose runs had their own cutoff and k-meshes, with no correction.", "check_against_measurements": {"summary": "Against measurements on amorphous metals, this method's mean error, and its root-mean-square error in a change, were: density 3% high and 9% (31 cases); Young's modulus 9% low and 17% (58 cases, and 2 with no value). Over amorphous materials of all sorts, they were 1% high and 2% for 50 bond lengths, and 1% high and 13% for 53 coordination numbers. No formation energy or thermal conductivity was compared. Magnetisations were compared almost only for alloys rich in Fe, Co and Ni. The spins start parallel, so a dilute alloy can keep a moment here and really be no ferromagnet, as Co₄₅Y₅₅ did, with 0.12 T. Moduli for which DFT relaxed the atoms under strain, as here, weren't compared with measurements. In those that were, a learned potential proposed how the atoms shift, which relaxes them less fully, and so gives stiffer values. So this record's method is probably further below measured moduli, on average, than that comparison shows.", "properties": {"density": {"bar": "missed, with an error in a change of 9%, against a bar of 5.5% and 80% for predicting no change", "least_change_taken_as_resolved": "10%"}, "Young's modulus": {"bar": "unchecked", "least_change_taken_as_resolved": "22%"}}}, "atoms_in_the_cell": {"Ir": 26, "Ti": 71, "Zr": 6}, "density_g_per_cm3": 8.629, "youngs_modulus_gpa": 100.915, "mean_coordination": 12.621, "mean_bond_length_angstrom": 2.889, "formation_energy_ev_per_atom": -0.457, "bulk_modulus_gpa": 145.363, "shear_modulus_gpa": 36.45, "failures": [], "structure_from_the_learned_potential": {"cubic_cell_side_angstrom": 12.0, "positions_angstrom": {"Ir": [[1.741, 6.245, 7.792], [0.994, 6.465, 10.345], [3.775, 11.453, 9.785], [3.269, 2.126, 1.091], [10.547, 10.187, 10.221], [0.555, 3.54, 4.378], [9.1, 6.737, 11.908], [6.308, 3.856, 10.332], [4.664, 8.404, 5.354], [10.06, 11.822, 1.533], [5.624, 10.219, 1.567], [10.304, 4.856, 1.485], [7.347, 2.969, 2.816], [10.524, 3.044, 6.138], [3.091, 1.732, 6.332], [8.27, 9.914, 2.719], [5.052, 7.454, 1.174], [5.881, 2.861, 6.624], [11.384, 7.675, 6.711], [2.564, 4.393, 2.66], [6.525, 1.059, 10.009], [1.168, 10.843, 4.06], [0.699, 8.682, 1.813], [8.494, 6.109, 4.391], [1.235, 11.071, 10.327], [9.816, 0.577, 6.801]], "Ti": [[4.078, 11.987, 2.538], [6.363, 2.195, 0.442], [3.326, 11.377, 5.181], [3.631, 3.783, 7.996], [5.937, 7.761, 8.535], [6.234, 4.978, 8.065], [1.975, 1.551, 8.664], [4.808, 3.193, 2.752], [10.851, 2.522, 8.67], [11.574, 10.42, 5.985], [8.764, 7.092, 7.666], [4.365, 6.136, 3.518], [7.885, 2.45, 8.146], [4.783, 1.092, 8.117], [5.278, 1.332, 4.679], [0.773, 8.872, 11.32], [6.627, 6.779, 5.915], [8.124, 8.84, 10.139], [4.667, 10.224, 7.205], [7.865, 11.326, 11.869], [1.069, 3.814, 6.864], [2.045, 11.099, 7.638], [10.833, 10.076, 3.197], [6.642, 6.429, 10.984], [3.977, 2.751, 10.514], [8.866, 11.984, 9.223], [8.184, 1.952, 5.139], [9.331, 8.41, 5.114], [9.213, 2.096, 1.337], [9.589, 9.731, 7.733], [0.231, 8.094, 4.225], [11.698, 6.699, 0.44], [10.91, 4.145, 11.09], [4.021, 6.298, 6.806], [4.751, 4.841, 0.657], [7.479, 8.468, 0.841], [1.977, 4.452, 0.149], [11.171, 5.373, 8.195], [6.32, 10.676, 9.191], [7.048, 5.656, 2.238], [10.497, 7.411, 9.948], [7.108, 0.335, 2.506], [8.79, 11.104, 4.939], [10.983, 5.724, 5.251], [8.087, 4.358, 0.236], [1.741, 1.419, 11.309], [1.354, 3.947, 9.617], [3.166, 9.966, 0.149], [0.38, 8.974, 8.482], [9.763, 7.31, 2.556], [7.158, 9.335, 6.708], [9.754, 3.857, 3.667], [6.547, 8.109, 3.412], [8.746, 4.993, 9.495], [2.604, 6.974, 0.924], [0.529, 1.134, 6.213], [10.144, 9.37, 0.473], [6.333, 4.383, 4.745], [5.408, 8.984, 11.057], [8.621, 4.56, 6.558], [11.583, 11.8, 8.475], [5.905, 10.588, 4.349], [8.784, 2.325, 10.702], [2.205, 1.691, 3.693], [4.9, 0.095, 11.885], [3.585, 3.928, 5.098], [10.974, 0.648, 11.243], [0.402, 5.651, 2.784], [1.799, 6.116, 5.154], [2.22, 8.746, 6.267], [6.956, 0.015, 6.823]], "Zr": [[0.975, 11.527, 1.433], [3.81, 5.893, 10.101], [3.054, 8.696, 9.248], [0.132, 2.697, 1.571], [3.298, 9.082, 3.077], [10.953, 0.999, 3.855]]}}, "structure_relaxed_by_dft": {"cubic_cell_side_angstrom": 11.984, "positions_angstrom": {"Ir": [[1.701, 6.288, 7.772], [1.039, 6.397, 10.345], [3.843, 11.535, 9.805], [3.267, 2.07, 1.133], [10.561, 10.282, 10.301], [0.541, 3.536, 4.393], [9.128, 6.684, 11.911], [6.332, 3.821, 10.309], [4.557, 8.36, 5.472], [10.132, 11.856, 1.067], [5.59, 10.142, 1.593], [10.318, 4.753, 1.446], [7.165, 3.077, 2.651], [10.483, 3.09, 6.103], [3.067, 1.64, 6.394], [8.188, 9.913, 2.705], [5.032, 7.353, 1.177], [5.828, 3.08, 6.601], [11.395, 7.755, 6.713], [2.587, 4.322, 2.688], [6.544, 1.001, 10.026], [1.083, 10.884, 3.898], [0.627, 8.651, 1.792], [8.547, 6.192, 4.479], [1.248, 10.989, 10.183], [9.78, 0.61, 6.74]], "Ti": [[4.036, 11.902, 2.59], [6.44, 2.131, 0.418], [3.153, 11.273, 5.111], [3.622, 3.789, 8.095], [5.748, 7.792, 8.451], [6.304, 5.073, 8.146], [1.937, 1.604, 8.697], [4.726, 2.897, 2.86], [10.754, 2.556, 8.614], [11.498, 10.519, 5.831], [8.698, 7.14, 7.618], [4.347, 6.104, 3.537], [7.774, 2.52, 8.192], [4.838, 1.217, 8.129], [5.244, 1.173, 4.909], [0.768, 8.786, 11.295], [6.541, 6.74, 5.889], [8.106, 8.757, 10.056], [4.71, 10.447, 7.027], [7.874, 11.179, 11.91], [1.054, 3.885, 6.891], [2.174, 11.186, 7.735], [10.668, 10.125, 3.058], [6.644, 6.405, 10.977], [4.073, 2.642, 10.558], [8.878, 0.024, 9.248], [8.167, 2.046, 5.023], [9.306, 8.519, 5.078], [9.186, 2.08, 1.615], [9.634, 9.713, 7.75], [0.213, 8.178, 4.215], [11.748, 6.646, 0.454], [10.907, 4.28, 10.995], [3.982, 6.145, 6.754], [4.898, 4.768, 0.806], [7.456, 8.394, 0.814], [2.077, 4.336, 0.172], [11.154, 5.409, 8.203], [6.297, 10.602, 9.173], [7.262, 5.705, 2.21], [10.507, 7.428, 9.934], [6.983, 0.329, 2.587], [8.737, 11.184, 4.892], [11.013, 5.8, 5.335], [8.06, 4.323, 0.156], [2.045, 1.118, 11.342], [1.222, 3.89, 9.649], [3.115, 9.971, 0.061], [0.396, 8.993, 8.519], [9.812, 7.27, 2.572], [7.161, 9.328, 6.726], [9.793, 3.971, 3.698], [6.517, 8.091, 3.395], [8.75, 5.07, 9.456], [2.598, 6.877, 1.013], [0.568, 1.195, 6.187], [10.07, 9.194, 0.425], [6.364, 4.402, 4.622], [5.366, 8.901, 11.042], [8.592, 4.595, 6.53], [11.547, 11.793, 8.401], [5.822, 10.508, 4.391], [8.881, 2.317, 10.773], [2.03, 1.578, 3.61], [5.026, 11.965, 11.917], [3.498, 3.842, 5.118], [11.253, 0.916, 11.001], [0.422, 5.582, 2.82], [1.839, 6.158, 5.141], [2.19, 8.74, 6.317], [7.079, 0.071, 6.898]], "Zr": [[0.783, 11.441, 1.279], [3.818, 5.895, 10.249], [3.092, 8.737, 9.23], [0.137, 2.692, 1.518], [3.281, 8.994, 3.088], [10.857, 1.03, 3.839]]}}, "run_times": ["tight r²SCAN relaxation in our DFT code, 6 runs (97 to 103 atoms): 45 to 103 s each on 16 vCPUs (AMD EPYC).", "r²SCAN relaxations in our DFT code at a strain of each sign, 28 runs (97 to 103 atoms): 95 to 331 s each on 16 vCPUs (AMD EPYC, Intel Xeon)."]}